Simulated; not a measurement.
{"formula": "KPdF3", "space_group": "Pm-3m", "property": "lattice thermal conductivity", "of": {"temperature_K": 300}, "method": {"name": "harmonic phonons by finite displacements in r²SCAN", "program": "Our DFT code for the forces and phonopy 4.13 for the interpolation, with our own scripts for the force constants and sums", "known_error": "In our tests of r²SCAN, 11 of 136 crystals with a measured structure had an imaginary mode, and in 7 crystals whose lowest mode was at 20i to 73i cm⁻¹, VASP's lay within 9 cm⁻¹ of it."}, "notes": ["The remaining notes are on the crystal's structure and ground state.", "A real form can lie above another if it is made at high pressure or temperature. DFT can also misrank two forms, as r²SCAN puts rutile above anatase, and hcp Co above bcc.", "r²SCAN can choose the wrong magnetic order, or give one to a crystal that really has none."], "caution": "Some of these results are doubtful; see the notes after them.", "values": {"conductivity_W_per_m_K": null}, "structure": {"cell": {"a": 4.265}, "sites": [["K", "1a", 0, 0, 0], ["Pd", "1b", 0.5, 0.5, 0.5], ["F", "3c", 0, 0.5, 0.5]], "relaxed_in": "r²SCAN", "starting_structure": "a calculated one from the Materials Project"}, "ground_state": {"method": "r²SCAN", "program": "our DFT code", "energy_above_hull_meV_per_atom": 7, "magnetic_order": "antiferromagnetic"}, "notes_on_the_results": {"notes": ["No conductivity was calculated, since the Boltzmann equation needs every phonon to be real.", "There are imaginary modes at 2 of the 5 wavevectors that were calculated. The lowest calculated mode is 73i cm⁻¹ at R. It has 100% of its kinetic energy on F. F moves furthest. So the crystal would distort at 0 K, unless zero-point motion prevents it. Heat can make such a structure stable, which harmonic phonons can't show.", "The remaining notes are on the crystal's structure and ground state.", "The crystal lies 7 meV per atom above another structure of this formula, one from our own calculations in space group Pnma.", "Without a U, the gap in r²SCAN of a compound with moments on an open d shell can be several times too narrow."]}, "run_times": {"this_property": ["Our DFT code, r²SCAN single point (10 atoms, 6×6×6 k-mesh, spin-polarised): 15 s on 4 vCPUs (AMD EPYC).", "Our DFT code, r²SCAN single point, 11 runs (spin-polarised): from 11 s (10 atoms, 6×6×6 k-mesh) to 32 s (20 atoms, 108 k-points) on 16 vCPUs (AMD EPYC), summing to 3.2 min.", "Our DFT code, PBEsol+U single point, 2 runs (10 atoms, spin-polarised): 6 s (4×4×4 k-mesh) and 7 s (6×6×6 k-mesh) on 4 vCPUs (AMD EPYC).", "Our DFT code, PBEsol+U relaxation (10 atoms, 4×4×4 k-mesh, spin-polarised, 4 steps): 10 s on 4 vCPUs (AMD EPYC).", "Our DFT code, PBEsol+U single point with band energies, 6 runs (10 atoms, 6×6×6 k-mesh, spin-polarised): from 9 s (bands at 15 k-points) to 12 s (bands at 30 k-points) on 4 vCPUs (AMD EPYC), summing to 64 s.", "Our DFT code, PBEsol+U DFPT permittivity and Born charges with their ground state (10 atoms, 5×5×5 k-mesh, further k-points of its own for the field's response, spin-polarised): 14 s on 16 vCPUs (AMD EPYC).", "phonopy, phonon spectrum and thermal properties from given force constants (5 atoms): 1 s on 4 vCPUs (AMD EPYC).", "phonopy, phonon density of states from given force constants (5 atoms): 1 s on 4 vCPUs (AMD EPYC).", "Together these used 62 vCPU-minutes."]}}